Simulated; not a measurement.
{"formula": "Li5BiO5", "space_group": "C2/m", "property": "spontaneous polarisation and its reversal", "method": {"name": "the symmetry of the structure as r²SCAN relaxed it, within 0.03 Å", "program": "dft", "known_error": "A shallow polar well can be lost in this method, as that of SbSI, a real ferroelectric, was in our tests."}, "notes": ["The values leave out spin–orbit coupling.", "The remaining notes are on the crystal's structure and ground state.", "The gap in r²SCAN is typically 20 to 30% too narrow, by our tests."], "values": {"spontaneous_polarisation_μC_per_cm2": 0}, "structure": {"cell": {"a": 9.83, "b": 4.196, "c": 5.944, "beta": 109.45}, "sites": [["Li", "2a", 0, 0, 0], ["Li", "4i", 0.2878, 0, 0.1564], ["Li", "4i", 0.3111, 0, 0.64], ["Bi", "2c", 0, 0, 0.5], ["O", "2d", 0, 0.5, 0.5], ["O", "4i", 0.1492, 0, 0.3212], ["O", "4i", 0.1642, 0, 0.8259]], "relaxed_in": "r²SCAN", "starting_structure": "a calculated one from the Materials Project"}, "ground_state": {"method": "r²SCAN", "program": "dft", "energy_above_hull_meV_per_atom": 0, "magnetic_order": "none"}, "notes_on_the_results": {"notes": ["The polar starting structure relaxes into one that isn't polar, and so has nothing to reverse.", "The remaining notes are on the crystal's structure and ground state.", "The crystal's relaxation began in space group Cm with 11 atoms in the primitive cell, and ended within 0.03 Å of the higher symmetry of space group C2/m."]}}